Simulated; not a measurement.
{"material": "amorphous SiO₂/largely crystalline HfO₂ with an oxide layer of 50% La and 50% Pa", "family": "dipole layers between amorphous silica and largely crystalline hafnia", "design": {"dopant": "La", "codopant": "Pa", "share": 50}, "added_cations_1e14_per_cm2": {"La": 3.63, "Pa": 3.63}, "method": "Learned potentials made this structure. NEP89 quenched the two films, and PET-MAD relaxed them, and then, with every mass set to 25 u, melted the middle of the stack at 5000 K, held it at 3200 K for 4.5 ps, cooled it to 1400 K in 9 ps and then to 100 K, and relaxed it. r²SCAN at 500 eV (PAW, Γ point, dipole correction) then relaxed it for up to 12 steps, towards 0.12 eV/Å. Atoms tagged 0 stayed where the potentials put them, and those tagged 2 moved as one body. The undoped stacks' and crystalline oxides' values were calculated beforehand in the DFT code, with the same PAW files. A threshold shift is the vacuum step of a blank, which is the same stack with a layer of HfO₂, less this stack's.", "check_against_measurements": "This method missed its check: for six elements, differences between mean shifts were 0.32 V off, where 0.25 was allowed and predicting no change gives 0.44. That supports a large change's direction, and not its size. The other quantities are unchecked. No measured shift was compared for Pa.", "limits": "There is no silicon channel, gate metal or fixed charge, and the layer was put at the interface by hand. The potentials have no explicit long-range electrostatics. PET-MAD's energies favour large dipoles more than r²SCAN's do, so it probably exaggerates differences between layers. The slab's free faces can set its gap. The melt's height is fixed by an assumed volume for each oxide, which the added thickness mostly repeats.", "note": "This is one small glass. Its step scatters from glass to glass by 0.6 to 1.2 V, depending on the layer, so only the mean of many is a prediction. A state's shares are as the DFT code divides it among the atoms, and another division would give other shares.", "zero_of_the_shifts": "The blank only adds HfO₂ to HfO₂, which should shift nothing, yet its vacuum step lies 0.26 ± 0.05 V from that of the stack with no layer, for an unknown cause. So the zero of these shifts is unsure by about that much, and those from the blank were mostly more negative than the measured ones.", "threshold_shift_of_all_cells_V": {"mean": -0.387, "standard_error": 0.07, "cells": 128, "mean_from_the_stack_with_no_layer": -0.122}, "r2SCAN": {"vacuum_step_hafnia_less_silica_eV": -1.69, "slab_gap_eV": 3.391, "highest_filled_state_shares": {"O": 0.93, "Si": 0.02, "Hf": 0.01, "Pa": 0.03, "La": 0.01}, "lowest_empty_state_shares": {"O": 0.1, "Si": 0.0, "Hf": 0.01, "Pa": 0.88, "La": 0.0}, "threshold_shift_V": -0.206, "largest_force_left_eV_per_angstrom": 0.111, "dopants": {"La": {"effective_coordination_number": 5.57, "oxygen_bond_angstrom": 2.435, "share_of_its_oxygens_on_Si": 0.52, "share_of_its_oxygens_on_Hf": 0.29}, "Pa": {"effective_coordination_number": 5.19, "oxygen_bond_angstrom": 2.176, "share_of_its_oxygens_on_Si": 0.26, "share_of_its_oxygens_on_Hf": 0.42}}, "Si_O_Si_bridges": 42, "oxygens_on_one_Si": 12, "O_O_bonds": 0}, "structure_from_the_learned_potentials": {"cell_angstrom": [10.5, 10.5, 30.0], "elements": "O O O O Si Si O Si Si Si Si O O Si O O O O Si O O O Si O O O Si Si O Si Si Si Si O O O O Si O O O Si O Si O O O O Si O O O O O O Si Si O Si O O O O O Si O O O O Si O O Hf O O O O O O O O O O O O O O Hf O Hf O Hf O O Hf O O O O O Hf Hf O Hf O O O O O Hf O Hf Hf Hf O Hf O Hf O Hf O O O O O O Hf Hf Hf O Hf O O O Hf Hf Hf O O O O Hf Hf O O O O O Pa La Pa Pa O O O O La La O O La O O O O O Pa O", "tags": "111001101011111101001001001001000101011101111011100000110100111010100101112111121122211222112212121121212222222112221212121211122212112121121112111111111111111111111111", "positions_angstrom": [[3.36, 6.545, 13.026], [9.419, 7.732, 11.577], [2.622, 2.038, 12.775], [1.158, 9.436, 7.438], [10.282, 9.322, 8.244], [6.188, 3.91, 14.351], [3.537, 9.149, 13.089], [3.871, 9.848, 6.752], [4.212, 6.3, 14.373], [7.702, 5.45, 6.704], [3.748, 0.282, 9.646], [0.094, 1.249, 14.292], [0.755, 6.239, 10.594], [3.249, 5.117, 16.811], [6.417, 6.267, 11.213], [8.641, 2.142, 12.715], [6.388, 6.367, 6.505], [0.307, 1.426, 11.612], [8.786, 3.986, 9.097], [4.925, 8.612, 6.582], [10.294, 4.346, 9.309], [4.45, 1.598, 9.074], [5.206, 7.167, 7.265], [6.57, 1.5, 11.13], [5.641, 7.363, 8.83], [8.546, 9.056, 5.664], [3.186, 7.892, 12.116], [4.771, 2.083, 7.561], [7.656, 3.997, 5.969], [1.166, 4.781, 9.986], [1.164, 9.407, 5.826], [3.706, 4.853, 8.161], [9.131, 0.048, 6.067], [4.71, 5.071, 9.46], [3.899, 6.18, 7.225], [8.095, 3.63, 10.557], [9.299, 10.493, 7.697], [7.463, 2.663, 11.743], [7.33, 9.486, 11.075], [4.688, 5.622, 17.335], [9.624, 7.906, 7.784], [9.872, 1.081, 12.878], [1.651, 8.282, 11.73], [6.112, 10.488, 11.618], [4.76, 10.161, 10.75], [0.422, 7.996, 5.418], [2.404, 0.896, 10.319], [4.001, 7.424, 10.787], [5.238, 6.504, 10.157], [3.931, 3.467, 7.329], [6.352, 2.299, 7.428], [4.395, 0.877, 6.517], [0.125, 0.099, 5.361], [2.744, 9.601, 5.568], [7.667, 8.053, 13.314], [1.828, 1.972, 11.405], [9.46, 7.758, 6.148], [9.293, 10.075, 12.781], [7.792, 2.586, 6.775], [8.871, 6.288, 5.928], [7.604, 4.201, 15.1], [5.186, 2.846, 14.966], [4.488, 7.681, 15.16], [8.246, 1.367, 5.785], [8.39, 8.912, 12.145], [8.867, 2.793, 7.986], [5.605, 5.454, 14.14], [2.251, 5.004, 8.859], [7.91, 5.144, 8.309], [0.402, 7.807, 10.857], [3.472, 9.816, 8.34], [0.148, 9.021, 9.789], [1.785, 2.631, 19.407], [3.324, 1.188, 18.767], [1.433, 9.517, 24.636], [5.915, 0.61, 18.838], [0.359, 6.024, 20.752], [8.492, 0.514, 19.038], [3.17, 6.078, 21.015], [6.675, 6.019, 24.639], [3.117, 9.664, 20.766], [2.955, 3.491, 16.834], [1.747, 7.766, 22.82], [9.491, 9.522, 24.587], [9.487, 6.026, 24.594], [0.054, 3.178, 16.18], [0.389, 2.511, 20.843], [5.528, 0.769, 24.208], [4.278, 4.276, 22.626], [8.12, 6.022, 23.117], [0.457, 7.72, 18.793], [4.448, 7.807, 20.457], [4.278, 0.769, 22.621], [7.003, 4.271, 22.824], [8.882, 3.985, 16.678], [7.002, 0.77, 22.823], [2.99, 7.736, 19.1], [4.234, 6.029, 24.584], [8.2, 2.125, 17.111], [3.071, 4.319, 19.213], [5.532, 4.27, 24.211], [4.519, 0.82, 20.453], [7.002, 7.771, 22.826], [4.508, 4.294, 20.58], [1.751, 0.769, 22.819], [9.53, 0.77, 22.633], [9.489, 2.52, 24.588], [6.676, 9.521, 24.639], [1.748, 4.273, 22.814], [2.866, 9.518, 23.103], [4.234, 9.522, 24.576], [9.835, 0.742, 20.552], [1.742, 9.376, 19.104], [0.285, 0.768, 24.214], [9.529, 4.273, 22.634], [5.527, 7.77, 24.212], [0.35, 9.459, 20.611], [0.286, 4.269, 24.215], [5.63, 8.178, 18.742], [0.283, 7.768, 24.218], [5.732, 3.07, 17.809], [1.432, 6.015, 24.638], [8.373, 9.471, 21.05], [1.432, 2.522, 24.63], [8.173, 4.169, 18.793], [3.123, 2.468, 20.997], [7.259, 2.279, 18.988], [2.868, 6.02, 23.106], [8.118, 9.521, 23.115], [4.235, 2.521, 24.575], [9.565, 4.308, 20.468], [6.676, 2.52, 24.635], [1.316, 8.289, 14.768], [0.716, 0.877, 18.875], [8.12, 2.52, 23.114], [9.612, 7.67, 20.478], [2.867, 2.522, 23.101], [5.658, 2.631, 20.455], [8.367, 2.48, 20.848], [9.53, 7.767, 22.633], [8.395, 5.98, 20.988], [1.772, 6.016, 19.331], [7.072, 9.506, 19.48], [4.277, 7.769, 22.623], [9.216, 5.931, 17.215], [5.638, 9.543, 20.891], [1.927, 5.973, 17.234], [9.149, 9.124, 16.101], [2.959, 9.444, 15.169], [6.704, 9.141, 15.13], [4.452, 1.806, 16.832], [10.392, 7.328, 16.144], [3.216, 5.279, 15.158], [0.522, 4.218, 18.982], [2.69, 1.154, 15.63], [1.735, 9.493, 17.064], [10.107, 0.726, 16.621], [8.001, 5.874, 12.804], [6.628, 3.645, 12.758], [8.171, 7.84, 19.006], [1.832, 3.091, 14.598], [5.596, 5.937, 20.1], [1.653, 3.576, 10.949], [4.847, 10.274, 16.107], [6.102, 10.368, 13.209], [6.968, 7.139, 16.371], [6.637, 6.345, 18.102], [9.822, 6.241, 14.554]]}, "structure_after_r2SCAN": {"cell_angstrom": [10.5, 10.5, 30.0], "elements": "O O O O Si Si O Si Si Si Si O O Si O O O O Si O O O Si O O O Si Si O Si Si Si Si O O O O Si O O O Si O Si O O O O Si O O O O O O Si Si O Si O O O O O Si O O O O Si O O Hf O O O O O O O O O O O O O O Hf O Hf O Hf O O Hf O O O O O Hf Hf O Hf O O O O O Hf O Hf Hf Hf O Hf O Hf O Hf O O O O O O Hf Hf Hf O Hf O O O Hf Hf Hf O O O O Hf Hf O O O O O Pa La Pa Pa O O O O La La O O La O O O O O Pa O", "tags": "111001101011111101001001001001000101011101111011100000110100111010100101112111121122211222112212121121212222222112221212121211122212112121121112111111111111111111111111", "positions_angstrom": [[3.112, 6.415, 12.912], [9.375, 7.616, 11.499], [2.528, 1.973, 12.713], [1.158, 9.436, 7.438], [10.282, 9.322, 8.244], [5.937, 3.774, 14.187], [3.534, 9.008, 13.11], [3.871, 9.848, 6.752], [3.91, 6.119, 14.278], [7.702, 5.45, 6.704], [3.704, 0.297, 9.626], [-0.045, 1.042, 14.171], [0.825, 6.255, 10.601], [2.908, 4.971, 16.722], [6.413, 6.213, 11.179], [8.548, 2.089, 12.673], [6.388, 6.367, 6.505], [0.219, 1.426, 11.528], [8.786, 3.986, 9.097], [4.925, 8.612, 6.582], [10.267, 4.408, 9.338], [4.45, 1.598, 9.074], [5.206, 7.167, 7.265], [6.631, 1.36, 10.963], [5.641, 7.363, 8.83], [8.546, 9.056, 5.664], [3.116, 7.821, 12.075], [4.771, 2.083, 7.561], [7.656, 3.997, 5.969], [1.167, 4.796, 9.983], [1.164, 9.407, 5.826], [3.706, 4.853, 8.161], [9.131, 0.048, 6.067], [4.714, 5.053, 9.446], [3.899, 6.18, 7.225], [8.068, 3.607, 10.546], [9.299, 10.493, 7.697], [7.387, 2.574, 11.65], [7.202, 9.292, 10.945], [4.314, 5.525, 17.276], [9.624, 7.906, 7.784], [9.752, 0.98, 12.735], [1.617, 8.333, 11.69], [6.092, 10.395, 11.5], [4.666, 10.154, 10.753], [0.422, 7.996, 5.418], [2.331, 0.911, 10.226], [4.005, 7.387, 10.794], [5.233, 6.482, 10.137], [3.931, 3.467, 7.329], [6.352, 2.299, 7.428], [4.395, 0.877, 6.517], [0.125, 0.099, 5.361], [2.744, 9.601, 5.568], [7.611, 7.918, 13.224], [1.751, 1.951, 11.333], [9.46, 7.758, 6.148], [9.187, 9.991, 12.529], [7.792, 2.586, 6.775], [8.871, 6.288, 5.928], [7.35, 4.12, 14.93], [4.964, 2.702, 14.848], [4.139, 7.482, 15.11], [8.246, 1.367, 5.785], [8.288, 8.766, 12.018], [8.867, 2.793, 7.986], [5.294, 5.288, 13.995], [2.251, 5.004, 8.859], [7.91, 5.144, 8.309], [0.374, 7.798, 10.834], [3.472, 9.816, 8.34], [0.107, 9.031, 9.794], [1.356, 2.57, 19.179], [2.899, 1.108, 18.581], [0.966, 9.477, 24.426], [5.489, 0.586, 18.599], [-0.091, 5.97, 20.559], [8.059, 0.47, 18.83], [2.71, 6.033, 20.806], [6.208, 5.979, 24.428], [2.662, 9.619, 20.575], [2.634, 3.337, 16.728], [1.28, 7.727, 22.609], [9.024, 9.482, 24.376], [9.02, 5.986, 24.383], [-0.25, 3.026, 16.022], [-0.047, 2.466, 20.618], [5.061, 0.729, 23.997], [3.811, 4.236, 22.416], [7.653, 5.982, 22.907], [0.045, 7.65, 18.607], [4.013, 7.76, 20.25], [3.81, 0.729, 22.411], [6.536, 4.231, 22.613], [8.643, 3.969, 16.498], [6.535, 0.73, 22.612], [2.562, 7.697, 18.896], [3.766, 5.989, 24.374], [7.867, 2.149, 16.948], [2.629, 4.273, 19.016], [5.064, 4.231, 24.0], [4.074, 0.784, 20.256], [6.534, 7.731, 22.615], [4.063, 4.238, 20.384], [1.284, 0.729, 22.609], [9.063, 0.731, 22.422], [9.022, 2.48, 24.378], [6.209, 9.481, 24.429], [1.281, 4.233, 22.603], [2.398, 9.478, 22.893], [3.767, 9.482, 24.366], [9.394, 0.699, 20.349], [1.3, 9.33, 18.928], [-0.182, 0.729, 24.004], [9.062, 4.233, 22.424], [5.06, 7.73, 24.001], [-0.101, 9.405, 20.414], [-0.181, 4.23, 24.004], [5.24, 8.075, 18.586], [-0.184, 7.728, 24.007], [5.341, 3.04, 17.641], [0.965, 5.976, 24.427], [7.917, 9.436, 20.844], [0.965, 2.483, 24.42], [7.746, 4.159, 18.61], [2.668, 2.426, 20.786], [6.863, 2.26, 18.792], [2.401, 5.98, 22.895], [7.651, 9.481, 22.905], [3.768, 2.481, 24.365], [9.137, 4.272, 20.264], [6.209, 2.48, 24.424], [1.127, 8.029, 14.678], [0.285, 0.807, 18.686], [7.653, 2.48, 22.903], [9.168, 7.629, 20.274], [2.4, 2.482, 22.891], [5.216, 2.583, 20.26], [7.927, 2.439, 20.644], [9.063, 7.728, 22.423], [7.933, 5.947, 20.755], [1.341, 5.964, 19.155], [6.626, 9.47, 19.275], [3.81, 7.729, 22.413], [8.924, 5.888, 17.152], [5.184, 9.52, 20.676], [1.566, 5.854, 17.066], [8.789, 8.996, 15.928], [2.665, 9.29, 15.092], [6.365, 8.908, 14.935], [4.174, 1.667, 16.695], [10.093, 7.253, 16.076], [2.92, 5.091, 15.055], [0.081, 4.163, 18.768], [2.46, 0.997, 15.53], [1.222, 9.388, 16.877], [9.7, 0.638, 16.442], [7.937, 5.698, 12.751], [6.436, 3.491, 12.619], [7.768, 7.837, 18.796], [1.572, 2.953, 14.488], [5.16, 5.883, 19.967], [1.6, 3.567, 10.939], [4.53, 10.086, 15.973], [6.139, 10.305, 13.092], [6.608, 6.916, 16.26], [6.3, 6.221, 18.031], [9.612, 5.929, 14.59]]}, "run_times": ["melt and quench of 2 cells with the learned potential PET-MAD, 64 runs (168 atoms): 1,933 to 6,230 s each on 4 vCPUs (AMD EPYC, Intel Xeon).", "r²SCAN relaxation, 128 runs (168 atoms): 371 to 2,107 s each on 16 vCPUs (AMD EPYC, Intel Xeon).", "HSE06 single point, 4 runs (168 atoms): 621 to 896 s each on 16 vCPUs (AMD EPYC, Intel Xeon)."]}